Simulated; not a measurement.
{"formula": "Na4Er3TmSe8", "space_group": "R-3m", "property": "effective masses", "method": {"name": "r²SCAN+rVV10 without spin–orbit coupling or phonons, as the bare bands' conductivity masses, averaged over each edge's carriers at 300 K", "program": "Our DFT code and BoltzTraP2 26.3.1", "known_error": "We have no test with 4f electrons in the core, and in our tests against HSE06 with spin–orbit coupling, r²SCAN's mean masses were 8% off for the electrons of 12 semiconductors and 13% off for the holes of nine, which were mostly too light."}, "notes": ["A carrier's mass is the harmonic mean over directions.", "The distance to the next band is the least at one k-point, among the states within 0.1 eV of the edge.", "Real 4f levels, which are left out, can lie within the gap, and then take the place of a band edge.", "Spin–orbit coupling splits a degenerate valence top, and can make the holes' density-of-states mass lighter.", "The calculated cell is nearly 4 copies of a smaller one. That folds the bands, so the next band can be the same one, brought from another wavevector.", "The remaining notes are on the crystal's structure and ground state.", "Er and Tm are calculated as trivalent, with their 4f electrons held in the core, so those moments and levels are left out. Their PAW files are pslibrary's, regenerated with an added f projector that was set by agreement with VASP.", "Tm's empty 4f level may really lie below the conduction band, and narrow the gap.", "The gap in r²SCAN+rVV10 is usually too narrow, unless a real 4f level lies inside it."], "structure": {"cell": {"a": 8.125, "c": 20.574}, "sites": [["Na", "3a", 0, 0, 0], ["Na", "9e", 0.5, 0, 0], ["Er", "9d", 0.5, 0, 0.5], ["Tm", "3b", 0, 0, 0.5], ["Se", "6c", 0, 0, 0.2436], ["Se", "18h", 0.1662, 0.8338, 0.5768]], "relaxed_in": "r²SCAN+rVV10", "starting_structure": "a calculated one from the Alexandria database"}, "values": {"electron_mass_mₑ": 0.51, "electron_masses_by_direction_mₑ": {"in the ab plane": 0.45, "along c": 0.69}, "electron_density_of_states_mass_mₑ": 1.2, "effective_density_of_conduction_states_at_300_K_per_cm3": 3.3e+19, "distance_to_the_next_conduction_band_eV": 0.0, "hole_mass_mₑ": 0.71, "hole_masses_by_direction_mₑ": {"in the ab plane": 0.51, "along c": 3.2}, "hole_density_of_states_mass_mₑ": 1.4, "effective_density_of_valence_states_at_300_K_per_cm3": 4.3e+19, "distance_to_the_next_valence_band_eV": 0.0}, "ground_state": {"method": "r²SCAN+rVV10", "program": "our DFT code", "energy_above_hull_meV_per_atom": 0, "magnetic_order_without_4f_moments": "none"}, "notes_on_the_results": {"notes": ["Three bands meet at the conduction bottom, to within 5 meV.", "Two bands meet at the valence top, to within 5 meV."]}, "run_times": {"this_property": ["Our DFT code, r²SCAN+rVV10 single point with band energies (16 atoms, 3×3×3 k-mesh, bands at 19 k-points): 29 s on 4 vCPUs (Intel Xeon).", "Our DFT code, r²SCAN+rVV10 single point with band energies, 5 runs (16 atoms, 3×3×3 k-mesh): from 23 s (bands at 243 k-points) to 48 s (bands at 320 k-points) on 16 vCPUs (Intel Xeon), summing to 2.5 min.", "BoltzTraP2, band interpolation and Boltzmann transport (16 atoms, 6 bands, 605 irreducible k-points): 9 s on 4 vCPUs (Intel Xeon).", "Together these used 43 vCPU-minutes."]}}